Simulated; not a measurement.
{"formula": "YBiO3", "space_group": "Pnma", "property": "point defect", "of": {"defect": "F on O's site", "site": ["O", "8d", 0.1798, 0.567, 0.6638]}, "method": {"name": "HSE06 supercell at one k-point, with the atoms held where r²SCAN left them after a search in PBEsol, and corrected for its size", "program": "VASP 6.6.1, with our DFT code for the band gap and the permittivities, and pydefect 0.10.1 for the correction"}, "notes": ["Only the nearest neighbours are listed, so longer bonds may be left out.", "In such a compound of Bi, HSE06's gap may be too wide as well as too narrow, and the levels' depths err with it.", "The remaining notes are on the crystal's structure and ground state.", "With spin–orbit coupling a gap in r²SCAN is usually too narrow, so it needn't be nearer the real one than the gap without."], "caution": "Some of these results are doubtful; see the notes after them.", "structure": {"cell": {"a": 6.233, "b": 8.395, "c": 5.755}, "sites": [["Y", "4a", 0, 0, 0], ["Bi", "4c", 0.0302, 0.25, 0.4875], ["O", "4c", 0.4486, 0.25, 0.6484], ["O", "8d", 0.1798, 0.567, 0.6638]], "relaxed_in": "r²SCAN", "starting_structure": "a calculated one from the Alexandria database"}, "values": {"host_band_gap_eV": 3.94, "stable_charges": [1, -1], "transition_levels": [{"charges": "+1/-1", "above_valence_band_eV": 2.81, "below_conduction_band_eV": 1.13}]}, "ground_state": {"method": "r²SCAN", "program": "our DFT code", "energy_above_hull_meV_per_atom": 53, "magnetic_order": "none"}, "notes_on_the_results": {"notes": ["Charges from +1 to −1 were calculated, in a supercell of 80 atoms whose images lie 11.5 Å apart. There, at one mean-value k-point, away from Γ, VASP relaxed 13 defect structures with PBEsol, and then, with r²SCAN, the best at each charge that the defect held. A relaxation stops, often at its first step in the second functional, once it is predicted to gain under 4 meV more in the first or 8 meV in the second, and that gain is counted. One that runs out of steps may have up to 50 meV left. The size correction (after Kumagai and Oba) uses a static permittivity of 22 to 39 by axis. Of two sites it is on the one that is lowest at a charge of +1, by 0.28 eV in PBEsol. Its other charges were started only there, and on another site its levels may differ.", "VASP then ran HSE06 on four of the defect's structures and on the perfect cell, with the atoms held. Those are the states that were stable in r²SCAN or might become so, and the hybrid hasn't tested any other charge. The valence-band top is the perfect cell's highest level, moved by r²SCAN's step from its k-point to the true top, and the gap of 3.9 eV is HSE06's by our DFT code. These values leave out spin–orbit coupling, which narrows the ground state's gap by 0.40 eV.", "As the Fermi level rises through the gap, the defect's charge goes from +1 to −1. (+1/−1) lies 2.81 eV above the valence-band top and 1.13 eV below the conduction-band bottom. It takes more than one electron at once (negative U), and there the charge 0 lies 0.28 eV higher.", "Counting from the valence-band top, the study from r²SCAN's energies, in the same gap, has (+1/0) at 2.82 eV; (0/−1) at 2.85 eV. That study's energy at a charge of 0 isn't plain r²SCAN's, whose self-interaction tends to spread a carrier. The trapped electron's energy is taken from its orbital, as calculated in the same structure without that carrier.", "At a charge of +1, it has 2 Y at 2.29 Å and 1 Bi at 2.75 Å, where O had 1 Bi at 2.20 Å and 2 Y at 2.28 to 2.31 Å. At a charge of −1, it has 2 Y at 2.30 Å, where O had 1 Bi at 2.20 Å and 2 Y at 2.28 to 2.31 Å (of which 1 Bi is now 2.81 Å away), and one O atom has moved 1.2 Å off its site.", "With self-interaction taken out, the study in r²SCAN traps an electron 1.12 eV from the conduction-band bottom, at a charge of 0. Methods can differ by half an eV or more on such a carrier, even on one structure.", "Another form of this crystal is 2 meV per atom lower, so this one may be unstable to a distortion that this supercell can't hold.", "The remaining notes are on the crystal's structure and ground state.", "Without spin–orbit coupling, a wide gap in r²SCAN of an oxide of Bi is typically within about 10% of the measured edge of absorption."], "on_the_method": {"known_error": "Twenty donors' levels were 0.13 eV from measured ones on average, but the eight deeper than 0.1 eV were 0.3 off and the worst 1.2."}}, "run_times": {"this_property": ["Our DFT code, r²SCAN single point (20 atoms, 36 k-points): 16 s on 4 vCPUs (Intel Xeon).", "Our DFT code, HSE06 single point with band energies (20 atoms, 24 k-points, bands at 3 k-points): 76 s on 16 vCPUs (AMD EPYC).", "Our DFT code, r²SCAN single point with band energies (20 atoms, 64 k-points, bands at 4 k-points): 13 s on 4 vCPUs (AMD EPYC).", "Our DFT code, r²SCAN DFPT Γ-point phonons, permittivity and Born charges with their ground state (20 atoms, 36 k-points, further k-points of its own for the field's response): 62 s on 16 vCPUs (AMD EPYC).", "pydefect, finite-size charge corrections, 18 runs: 2 to 4 s each on 4 vCPUs, summing to 48 s.", "Its runs, timed or not, include those on the perfect crystal, and the semilocal search for the defect's structures."]}}